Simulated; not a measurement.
{"formula": "La2Pt3GaAl4", "space_group": "P-4m2", "property": "Bader charges", "method": {"name": "r²SCAN, with Bader's analysis of the density", "program": "our DFT code", "known_error": "In our tests on over 100 crystals, our DFT code's and VASP's mean charges of an element differed by 0.01 e in the median, and by about 0.3 e at most, in perchlorates, where our DFT code's match a calculation with all the electrons."}, "notes": ["Sites are numbered by element in the order of the structure's list, and are given only where an element's atoms differ by 0.05 e or more.", "A Bader charge is not an oxidation state: in a salt it's usually smaller, and in an alloy it also counts how the atoms share the space.", "Our own script averages the atoms' charges, and gives any maximum of the density on a bond between two like atoms of a non-metal or metalloid to those atoms.", "Electrons between the atoms, as in an electride, count as an atom's unless the density has a maximum there.", "The values leave out spin–orbit coupling."], "structure": {"cell": {"a": 4.35, "c": 10.423}, "sites": [["La", "2g", 0, 0.5, 0.2483], ["Pt", "1a", 0, 0, 0], ["Pt", "2g", 0, 0.5, 0.6268], ["Ga", "1b", 0.5, 0.5, 0], ["Al", "1c", 0.5, 0.5, 0.5], ["Al", "1d", 0, 0, 0.5], ["Al", "2g", 0, 0.5, 0.866]], "relaxed_in": "r²SCAN", "starting_structure": "a calculated one from the Alexandria database"}, "values": {"mean_charges_e": {"La": 1.59, "Pt": -2.94, "Ga": -0.99, "Al": 1.66}, "charges_of_unlike_sites_e": {"Pt1": -2.36, "Pt2": -3.23, "Al1": 1.78, "Al2": 1.77, "Al3": 1.55}, "mean_basin_volumes_Å3": {"La": 21.5, "Pt": 33.0, "Ga": 22.2, "Al": 8.3}}, "ground_state": {"method": "r²SCAN", "program": "our DFT code", "energy_above_hull_meV_per_atom": 34, "magnetic_order": "none"}, "run_times": {"this_property": ["Our DFT code, r²SCAN single point with Bader charges (10 atoms, 432 k-points): 41 s on 4 vCPUs (AMD EPYC)."]}}